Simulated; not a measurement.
{"formula": "La6Ir3As", "space_group": "P2_1/m", "property": "relaxed structure and formation energy", "method": {"name": "r²SCAN", "program": "our DFT code", "known_error": "On alloys and other crystals with few anions or none in our tests, it missed measured formation enthalpies by 0.05 eV per atom and volumes by 1.5% on average. Its competing phases and elements may have used any of our builds. Put on one zero, their energies agreed within 0.13 meV per atom in nine of ten, but about one magnetic run in fifty ended in another state."}, "notes": ["The values with spin–orbit coupling rest on a further run, with no atom moved. All the others leave it out. In our tests on six compounds, our DFT code and VASP differed by 0.01 eV per atom on average in the coupling's effect on the formation energy.", "The hull is built from a list of measured and predicted phases of these elements, in the same method. Most of those were relaxed by a learned potential and then loosely by DFT, which in a few left the potential's cell as it was.", "In our tests the cohesive energies of 22 transition metals missed by 0.4 eV per atom on average, and a compound carries its elements' errors in proportion.", "The states at the Fermi level are averaged over about 0.1 eV.", "A label such as La1 counts that element's sites, in the structure's order.", "The formation energy is relative to double hcp La, fcc Ir and black As (not its usual form).", "Our list of phases has no other structure of this formula, so none was compared."], "values": {"formation_energy_eV_per_atom": -0.924, "energy_above_hull_meV_per_atom": 26, "cohesive_energy_eV_per_atom": 5.71, "band_gap_eV": 0.0, "states_at_fermi_level_per_eV_per_atom": 0.56, "unenhanced_sommerfeld_coefficient_mJ_per_K2_per_mol_of_atoms": 1.33, "density_g_per_cm3": 8.35, "volume_Å3_per_atom": 29.53, "magnetic_order": "none", "formation_energy_with_spin_orbit_eV_per_atom": -0.9, "band_gap_with_spin_orbit_eV": 0.0, "states_at_fermi_level_with_spin_orbit_per_eV_per_atom": 0.56, "dimensions_of_bonding": 3, "is_polar": false, "nearest_neighbours_Å": {"La–Ir": 2.78, "La–As": 3.14}, "neighbours": {"La1": "4 Ir (2 at 2.83, 1 at 2.85 and 1 at 3.42 Å) and 6 La at 3.64 to 3.85 Å", "La2": "4 Ir (2 at 2.87 and 2 at 2.99 Å) and 3 La (2 at 3.86 and 1 at 3.94 Å)", "La3": "2 Ir at 2.98 Å, 3 As (2 at 3.14 and 1 at 3.20 Å) and 5 La (2 at 3.82, 1 at 3.85 and 2 at 3.95 Å)", "La4": "3 Ir (1 at 2.86 and 2 at 2.96 Å), 2 As at 3.34 Å and 6 La at 3.59 to 4.03 Å", "La5": "3 Ir (2 at 2.78 and 1 at 3.06 Å), 1 As at 3.62 Å and 8 La at 3.78 to 4.11 Å", "La6": "3 Ir (2 at 2.94 and 1 at 2.99 Å), 2 As at 3.32 Å and 6 La at 3.59 to 3.95 Å", "Ir1 and Ir2": "6 La at 2.78 to 2.99 Å [octahedron, angles 81 to 103°]", "Ir3": "7 La at 2.83 to 3.42 Å", "As": "8 La at 3.14 to 3.62 Å"}, "lowest_mixture_of_other_formulas": [{"formula": "La5Ir3", "space_group": "P4/ncc", "share_of_atoms": 0.8, "formation_energy_eV_per_atom": -0.729, "structure_is_from": "the Materials Project"}, {"formula": "LaAs", "space_group": "Fm-3m", "share_of_atoms": 0.2, "formation_energy_eV_per_atom": -1.838, "structure_is_from": "the Materials Project"}], "energy_above_that_mixture_meV_per_atom": 26}, "structure": {"cell": {"a": 11.993, "b": 4.262, "c": 12.157, "beta": 108.14}, "sites": [["La", "2e", 0.0408, 0.25, 0.3972], ["La", "2e", 0.1036, 0.25, 0.9416], ["La", "2e", 0.3749, 0.25, 0.544], ["La", "2e", 0.5794, 0.25, 0.9069], ["La", "2e", 0.7156, 0.25, 0.2368], ["La", "2e", 0.7762, 0.25, 0.7367], ["Ir", "2e", 0.0527, 0.25, 0.1671], ["Ir", "2e", 0.3442, 0.25, 0.9172], ["Ir", "2e", 0.8072, 0.25, 0.5016], ["As", "2e", 0.4461, 0.25, 0.3113]], "relaxed_in": "r²SCAN", "before_relaxation": {"source": "a calculated one from the Alexandria database", "space_group": "P2_1/m", "cell": {"a": 12.011, "b": 4.259, "c": 12.182, "beta": 108.15}, "sites": [["La", "2e", 0.037, 0.25, 0.394], ["La", "2e", 0.1049, 0.25, 0.9413], ["La", "2e", 0.3742, 0.25, 0.5413], ["La", "2e", 0.5781, 0.25, 0.9052], ["La", "2e", 0.7103, 0.25, 0.2386], ["La", "2e", 0.7751, 0.25, 0.736], ["Ir", "2e", 0.0555, 0.25, 0.1661], ["Ir", "2e", 0.345, 0.25, 0.9192], ["Ir", "2e", 0.8087, 0.25, 0.5019], ["As", "2e", 0.4483, 0.25, 0.3114]]}}, "notes_on_the_results": {"notes": ["DFT reaches this structure both by itself and after a learned potential has taken the relaxation's first steps. No distortion of lower symmetry was looked for, except any that an order of spins or orbitals brings, so the crystal may be unstable against one.", "Through its 3 As, La3 shares edges with 4 La, and corners with 13 La (La–As–La 68 to 155°). Through their 2 As, La4 and La6 each share edges with 2 La, and corners with 10 La (La–As–La 71 to 155°). Through its 1 As, La5 shares corners with 7 La (La–As–La 68 to 137°). That count leaves out Ir.", "No lower state came from starting with parallel spins."]}, "run_times": {"relaxation_and_ground_state": ["The learned potential PET-MAD, first guess at the structure, which DFT may not use (20 atoms): 16 s on 4 vCPUs (Intel Xeon).", "Our DFT code, r²SCAN single point, 2 runs (20 atoms, 18 k-points, spin-polarised): 35 to 40 s each on 4 vCPUs (AMD EPYC).", "Our DFT code, r²SCAN single point, 4 runs (20 atoms): from 11 s (56 k-points, light settings) to 54 s (144 k-points) on 16 vCPUs (Intel Xeon), summing to 1.9 min.", "Our DFT code, r²SCAN relaxation, 2 runs (20 atoms): 24 s (36 k-points, 4 steps) and 58 s (72 k-points, 7 steps) on 16 vCPUs (Intel Xeon).", "Our DFT code, r²SCAN single point with band energies (20 atoms, 84 k-points, bands at 148 k-points): 70 s on 16 vCPUs (Intel Xeon).", "Our DFT code, r²SCAN single point with density of states (20 atoms, 36 k-points, 288-point k-mesh for the density of states): 28 s on 16 vCPUs (Intel Xeon).", "Our DFT code, r²SCAN+SOC single point with density of states (20 atoms, 36 k-points, 288-point k-mesh for the density of states): 2.1 min on 16 vCPUs (Intel Xeon).", "Together these used 2.0 vCPU-hours."]}}